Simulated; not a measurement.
{"conductor": "Cu (fcc)", "boundary": "Σ17 (410)[001] symmetric tilt boundary", "disorientation_deg": 28.1, "series": ["The resistance of grain boundaries in Cu (fcc): symmetric tilt about [001]", "The resistance of the Σ17 (410)[001] symmetric tilt boundary in cubic conductors"], "method": "Landauer transmission at zero bias between two semi-infinite perfect crystals, from plane-wave PAW DFT in our DFT code, in r²SCAN, PBEsol and LAK (the meta-GGA of Lebeda, Aschebrock and Kümmel), all on one structure. The junction's potential comes from a slab of 111 atoms, with about 15 Å or more of each crystal, k-points that span 38 Å or more, a Gaussian smearing of 0.1 eV and no search for lower electronic states. The program then solved that slab again with Fermi–Dirac occupations at 300 K, on k-points that it chose for an error of 1% in the resistance (97 inequivalent ones in r²SCAN, where the table of runs counts the first run's). Each crystal's potential comes from a bulk run of its own. The plane waves fade out smoothly around 450 eV in r²SCAN, 360 eV in PBEsol and 570 eV in LAK. The conductance per area, G, is averaged over the electrons' energies at 300 K, with the atoms at rest, and is summed over 1,114 inequivalent k-points in r²SCAN, which the program refined. With G₁ and G₂ the perfect crystals' ballistic conductances, the specific resistance is 1/G − (1/G₁ + 1/G₂)/2, a formula that takes the arriving electrons' directions to be randomised. 1 fΩ m² is 10⁻¹⁵ Ω m².", "structure_found_by": "The clean boundary is flat, ordered and at 0 K. 1,750 trials on interatomic potentials, ranked by the learned potential PET-MAD, proposed its forms. r²SCAN relaxed the best in a periodic bicrystal, whose boundaries are about 12 Å apart, and this is the lowest that ended soundly, or the simplest that ties with it. It was then set between two perfect crystals at r²SCAN's lattice, which were held at the offset of that bicrystal's grains, and r²SCAN relaxed the 18 Å between them again, in a slab with about 7 Å or more of each.", "tests": "On 15 ordered grain boundaries in 11 conductors, 25 Å of each crystal in the slab changed the resistance by at most 0.5%. Relaxing a region about 10 Å thicker around each of those boundaries changed its resistance by at most 2%. As a second code, SIESTA with TBtrans repeated 200 of our smaller ordered boundaries in PBEsol, on the same structures and by the same formula. Of those, 95 had a guest, and 183 were drawn at random. It gave no result on 2 more. Our DFT code's whole resistance differed from SIESTA's by a median 1.3%, and by at most 20%.", "lab_check": "This method missed its lab check. As a share of what measured polycrystals show for each boundary crossed, which is itself uncertain by up to twofold, the median resistance of clean coincidence boundaries was about 90% in Al, 20% in Cu and 20% in Ni. Against less certain measurements it was about 50% in Au and 80% in Mo. Aluminium's coherent twin resisted 9 times as much as in its one measurement, in each of two programs. Earlier studies by this method missed too, as real boundaries in bulk metals resisted more than the calculated ones.", "results": {"r²SCAN": {"specific_resistance_fOhm_m2": 0.127, "conductance_per_fOhm_m2": 0.9916, "perfect_crystal's_ballistic_conductance_per_fOhm_m2": 1.14, "percent_of_channels_reflected": 12.6, "program's_estimate_of_the_k_sum's_error_in_the_conductance_percent": 0.3}, "PBEsol": {"specific_resistance_fOhm_m2": 0.126, "conductance_per_fOhm_m2": 0.9953, "perfect_crystal's_ballistic_conductance_per_fOhm_m2": 1.14, "percent_of_channels_reflected": 12.6, "program's_estimate_of_the_k_sum's_error_in_the_conductance_percent": 0.3}, "LAK": {"specific_resistance_fOhm_m2": 0.132, "conductance_per_fOhm_m2": 0.9852, "perfect_crystal's_ballistic_conductance_per_fOhm_m2": 1.13, "percent_of_channels_reflected": 13.0, "program's_estimate_of_the_k_sum's_error_in_the_conductance_percent": 0.3}}, "range_across_methods_as_percent_of_their_mean": 4.2, "resistivity_that_one_such_boundary_across_a_line_every_10_nm_would_add_uOhm_cm": {"r²SCAN": 1.27, "PBEsol": 1.26, "LAK": 1.32}, "the_boundary": {"about": "In r²SCAN, for the clean boundary in the periodic bicrystal. A bond joins atoms within 3.05 Å. An atom is disturbed if its neighbours lie, as a root mean square, over a tenth of the shortest bond from their places in either grain.", "lattice_constants_A": [3.576, 3.576, 3.576], "energy_J_m2": 0.984, "excess_volume_A3_per_A2": 0.25, "repeat's_area_A2": 26.4, "the_boundary's_plane_is": "a mirror", "disturbed_atoms_per_nm2": 26.6, "net_bonds_missing_per_nm2": 11.4, "shortest_distances_A": {"bicrystal": {"Cu–Cu": 2.31}, "bulk": {"Cu–Cu": 2.53}}}, "its_electrons": {"method": "r²SCAN", "percent_reflected_at_0.15_eV_below_the_Fermi_level_at_it_and_0.15_eV_above": [12, 13, 13], "least_and_most_Bader_charge_e": {"between_the_crystals": {"Cu": [-0.09, 0.12]}, "in_the_lower_crystal": {"Cu": 0.0}}}, "structure": {"repeat_in_the_plane_A": [[3.5757, 0.0, 0.0], [-1.7878, 7.3714, 0.0]], "lower_crystal": {"fills_the_heights_below_A": 2.946, "vectors_A": [[-3.5757, 0.0, 0.0], [-1.7878, -7.3714, 0.0], [-1.7878, -1.7344, 0.4336]], "atoms_A": [["Cu", 0.0, 4.553, 5.764]]}, "atoms_between_A": [["Cu", 0.0, 0.216, 3.166], ["Cu", 0.0, 5.855, 3.594], ["Cu", 1.788, 4.123, 4.027], ["Cu", 0.0, 2.389, 4.457], ["Cu", 1.788, 0.65, 4.898], ["Cu", 1.788, 6.285, 5.338], ["Cu", 0.0, 4.556, 5.765], ["Cu", 1.788, 2.826, 6.188], ["Cu", 0.0, 1.094, 6.619], ["Cu", 0.0, 6.72, 7.067], ["Cu", 1.788, 4.973, 7.517], ["Cu", 0.0, 3.255, 7.932], ["Cu", 1.788, 1.551, 8.352], ["Cu", 1.788, 7.178, 8.76], ["Cu", 0.0, 5.368, 9.224], ["Cu", 1.788, 3.665, 9.758], ["Cu", 0.0, 2.05, 10.109], ["Cu", 1.788, 0.207, 10.435], ["Cu", 1.788, 5.794, 10.81], ["Cu", 0.0, 4.221, 11.961], ["Cu", 1.788, 2.375, 11.961], ["Cu", 0.0, 0.566, 11.961], ["Cu", 1.788, 5.794, 13.113], ["Cu", 1.788, 0.207, 13.488], ["Cu", 0.0, 2.05, 13.814], ["Cu", 1.788, 3.665, 14.164], ["Cu", 0.0, 5.368, 14.699], ["Cu", 1.788, 7.178, 15.163], ["Cu", 1.788, 1.551, 15.571], ["Cu", 0.0, 3.255, 15.991], ["Cu", 1.788, 4.973, 16.406], ["Cu", 0.0, 6.72, 16.856], ["Cu", 0.0, 1.094, 17.304], ["Cu", 1.788, 2.826, 17.735], ["Cu", 0.0, 4.556, 18.158], ["Cu", 1.788, 6.285, 18.585], ["Cu", 1.788, 0.65, 19.025], ["Cu", 0.0, 2.389, 19.466], ["Cu", 1.788, 4.123, 19.896], ["Cu", 0.0, 5.855, 20.329], ["Cu", 0.0, 0.216, 20.757]], "upper_crystal": {"fills_the_heights_above_A": 20.977, "vectors_A": [[3.5757, 0.0, 0.0], [1.7878, 7.3714, 0.0], [1.7878, 1.7344, 0.4336]], "atoms_A": [["Cu", 1.788, 2.818, 17.725]]}}, "run_times": ["r²SCAN relaxation between two leads, in our DFT code (73 atoms): 11 s on one H200.", "r²SCAN transmission in our DFT code (111 atoms): 140 s on one H200.", "PBEsol transmission in our DFT code (111 atoms): 107 s on one H200.", "LAK transmission in our DFT code (111 atoms): 162 s on one H200."]}